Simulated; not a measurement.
{"step": "MoOCl4* + SiH3* → MoOCl3* + SiH3Cl*", "face": "hexagonal MoSi₂(10-11)", "about": "Part of a network of reactions for the thermal atomic layer deposition of MoSi2 on itself. The slab was cut from the crystal at rev-vdW-DF2's lattice (a = 4.612, c = 6.600 Å), and is 6.8 Å thick, with its lowest 45% of atoms held and Si outermost. In rev-vdW-DF2 it had the lowest surface energy, by only 0.7%, of 24 endings of 6 low-index faces that aren't polar, each in its smallest cell, at chemical potentials midway between those of the film's equilibria with its two neighbouring solids. In rev-vdW-DF2's tests of this slab with Cl, CO and an adatom, a finer k-mesh than the energies' moved an energy of adsorption by up to 0.02 eV (1.5%), a wider cell (where the site was the same) by 0.02 eV (1.3%), and more held layers by 0.03 eV (2.0%), where the percentages are of those energies' mean size. The solid MoSi2 of a cycle's reactions is the usual form, against which this one's static energy is +0.028 eV an atom in rev-vdW-DF2. The film is taken to be this form of the crystal, though it may grow in another, or be amorphous.", "method": "Plane-wave PAW DFT in our DFT code. rev-vdW-DF2 made the structures and vibrations, from starts that learned potentials proposed, and r²SCAN+rVV10, optB88-vdW and RPBE are single points on those structures. optB88-vdW is close kin to rev-vdW-DF2, so their agreement shows little, and RPBE has no dispersion, so it binds large fragments too weakly. A star marks what is adsorbed. Each fragment is alone in its cell on a clean face, where a film that grows is crowded and rough. Energies are electronic, with no zero-point energy unless they say so. The slab is Mo18Si42, with its lowest 27 atoms held, in a cell of 1.07 nm² by 22.5 Å, with a dipole correction. Its k-mesh is 2×2 shifted for structures and 3×3 for energies, which are extrapolated from a Gaussian smearing of 0.2 eV. Each energy had a search for lower electronic states. rev-vdW-DF2's also tested for a magnet, and the other methods have spin only where it found one. Wavenumbers are with the slab held still, so by the reduced mass the stretch of a bond to one of its atoms is too low, by up to about half where that atom is much the lighter. Reactants and products are each at their lowest found, and apart, from runs that aren't among those timed here. For a metal complex that any cycle doses, a whole silane, H2, O2, O3 and N2O, that is only among the forms in which it lands from the gas. Atoms count as bonded within 1.22 times the sum of their covalent radii plus 0.1 Å, and hollows of different stacking aren't told apart.", "search": "The learned potential PET-MAD began 36 scans and 80 guesses with the bonds half made, and refined the lowest. Another learned potential climbed from 32 copies of the lowest tops. DFT tried 2 of the lowest paths, and a lower one may exist. Moves between sites and conformers are taken to be faster than the step. One calculator jumped between all these structures, which is the likely cause of any warning on its trajectory's energy.", "known_errors": ["Against 15 barriers of small molecules on Ru, Rh, Ir and NiAl, derived from measurements (three are those of functionals that match molecular beams, one of them RPBE), the mean absolute error was 0.41 eV (46% of the mean size) in rev-vdW-DF2, 0.50 (55%) in r²SCAN+rVV10, 0.35 (39%) in optB88-vdW and 0.16 (18%) in RPBE. On average rev-vdW-DF2 put the 7 from the gas 0.56 eV (77%) too low, the 5 splittings on the surface 0.29 eV (31%) too low and the 3 recombinations 0.28 eV (22%) too high. In rev-vdW-DF2, 29 differences between them of over 0.2 eV (0.87 on average) were 58% off, and 86% had the right sign. So rev-vdW-DF2 missed our pass mark (0.2 eV and 25%, with differences under 50% off and 85% right in sign). RPBE met it. Trends between faces are barely tested. No measured case had a halogen, a precursor or a large ligand, or was on Mo or a silicide.", "In all 26 whole reactions that were checked against tabulated enthalpies (of metal halides, carbonyls and RuO₄), all four methods put the way from the gaseous precursor to the film too far uphill, by a mean 1.6 to 1.9 eV a molecule (47% to 57% of the mean size). Their spread doesn't show this error, and how it's shared among the steps is unknown.", "A random 162 steps were searched again on PET-MAD alone, about three times as hard and from another seed. In rev-vdW-DF2 its top was over 0.1 eV lower (about 14% of a typical barrier) in 24, and that much higher in 11. Only 10 of the lower ones were converged saddles that lead to the products, and those were at most 0.5 eV lower.", "As a test of the program alone, VASP made r²SCAN+rVV10 single points on the same structures for 1099 steps of smaller fragments without spin. Its barriers differed from our DFT code's by a mean 0.004 eV (0.6% of their mean size), and by at most 0.03."], "outcome": "On the lowest proposed path DFT couldn't converge this step's saddle, so the barrier is only an estimate, which may be too high or too low. The top is no stationary point: DFT relaxed it with its reacting coordinates held where PET-MAD's path was highest, and with springs on any other bond within the adsorbate that was about to part. ", "reaction_energy_eV": {"rev-vdW-DF2": 0.18, "r²SCAN+rVV10": 0.58, "optB88-vdW": 0.01, "RPBE": -0.17, "range": "0.75 eV, 319% of their mean size (0.57 eV without RPBE)", "signs": "differ, but only by RPBE's"}, "in_rev-vdW-DF2": {"apart": {"MoOCl4*": "Mo to 2 Mo and 2 Si; Cl to 1 Si (×3); O to 1 Mo and 1 Si", "SiH3*": "Si to 1 Mo and 1 Si; H to 1 Mo", "MoOCl3*": "Mo to 2 Mo and 3 Si; Cl to 1 Si (×2); O to 1 Mo and 1 Si", "SiH3Cl*": "no bond to the slab"}, "at_the_top": {"bonds_to_the_slab_Å": {"Mo1–Si(s)": [2.4, 2.44, 2.45], "Mo1–Mo(s)": [3.17], "Cl2–Si(s)": [2.29], "Cl4–Si(s)": [2.25], "Cl5–Si(s)": [2.19], "O6–Si(s)": [1.71, 1.83], "Si7–Si(s)": [2.57, 2.72], "Si7–Mo(s)": [2.61], "H9–Si(s)": [1.56]}, "own_bonds_Å": {"Mo1–Cl3": 2.32, "Mo1–Cl4": 2.86, "Mo1–Cl5": 2.59, "Mo1–O6": 2.4, "Cl2–Si7": 2.65, "Si7–H8": 1.49, "Si7–H9": 1.77, "Si7–H10": 1.5}, "bader_charge_e": -3.39, "bader_charges_e": {"Mo1": 0.83, "Cl2": -0.66, "Cl3": -0.49, "Cl4": -0.65, "Cl5": -0.61, "O6": -1.55, "Si7": 1.66}, "work_function_eV": {"clean": 5.07, "with_it": 5.67}, "d_band_centre_of_the_bonded_atoms_when_clean_eV": -0.1, "largest_move_of_a_slab_atom_Å": 0.69, "wavenumbers_cm-1": "162i 50 73 78 98 112 132 146 158 164 178 196 198 213 241 264 273 286 363 386 397 463 587 721 829 950 1030 1725 2114 2141"}}, "notes": ["SiH3Cl* is taken as it lands from the gas, with no full bond from its Si to the slab. A form with one may be much lower, and may be the one in which it lands on another face.", "Past the top further bonds part, to give MoOCl2* + SiH2Cl* + Cl* + H*, so the path doesn't end at the equation's products, and any backward rate follows only from detailed balance."], "run_times": ["a search for a fragment's poses with the learned potential PET-MAD (66 atoms): 892 s on 16 vCPUs (Intel Xeon).", "a search for a step's saddles with the learned potential PET-MAD (70 atoms): 3,024 s on 16 vCPUs (AMD EPYC).", "rev-vdW-DF2 search for a saddle and its ends in our DFT code, with the learned potential PET-MAD choosing the steps (70 atoms): 1,825 s on 16 vCPUs (AMD EPYC).", "rev-vdW-DF2 relaxation of a slab in our DFT code (60 atoms): 35 s on 16 vCPUs (Intel Xeon).", "rev-vdW-DF2 single point on a slab in our DFT code, with a search for lower electronic states, 3 runs (60 to 70 atoms): 17 to 202 s each on 16 vCPUs (AMD EPYC).", "r²SCAN+rVV10 single point on a slab in our DFT code, with a search for lower electronic states, 2 runs (60 to 70 atoms): 61 to 163 s each on 16 vCPUs (AMD EPYC, Intel Xeon).", "optB88-vdW single point on a slab in our DFT code, with a search for lower electronic states, 2 runs (60 to 70 atoms): 27 to 101 s each on 16 vCPUs (AMD EPYC, Intel Xeon).", "RPBE single point on a slab in our DFT code, with a search for lower electronic states, 2 runs (60 to 70 atoms): 34 to 40 s each on 16 vCPUs (AMD EPYC, Intel Xeon).", "searches for saddles and their ends with a learned potential, and not DFT (70 atoms): 26 s on one shared H100.", "rev-vdW-DF2 force constants of an adsorbate by finite differences in our DFT code, 2 runs (70 atoms): 601 to 661 s each on 16 vCPUs (Intel Xeon)."]}